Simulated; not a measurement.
{"film": "amorphous In–Zn oxide (In:Zn = 1:3)", "defect": "an oxygen vacancy", "method": "Plane-wave PAW DFT in VASP 6.6.1, with the potentials In_d, Ga_d_GW, Zn, O and H, at 450 eV, in a periodic amorphous cell of about 72 metal atoms, made self-consistent at the one k-point (¼, ¼, ¼). Each run begins with a rough one in PBEsol, which in a charged cell gives a BRMIX warning, as it starts from neutral atoms. Every run is a single point at a structure that r²SCAN relaxed in our DFT code, in a cell that a learned potential had quenched. A defect's structure is a minimum from a search about one site. It needn't be the lowest there, nor its charge the stable one. The cell has one defect for about 100 O, and a uniform background cancels any charge. Its O are matched to the perfect film's by the least movement, which also names any vacant site, and a distance from the defect is from the nearest of that site and its H. The O K edge is the absorption of X-rays by one O's 1s electron, in the dipole approximation, as the mean of three polarisations. The cell is made self-consistent, without spin, with a whole 1s electron or half of one taken from that O and from the cell, in the meta-GGA r²SCAN or LAK. With that density held, the empty levels are found at four special k-points. A line's energy is its level, plus the cost in total energy of the whole hole in the same functional, plus one constant for each method, which puts crystalline ZnO's highest peak at 537.6 eV, the median of seven published spectra, which span 1.1 eV. Lines are Gaussians, 1 eV wide at half height, and there are no vibrations or excitations of a second electron. Everything is for 528 to 548 eV. The edge is where the cross-section first reaches 0.25 Mb, the mean energy is weighted by it, and a peak is a maximum that stands out by 3% of the highest. An initial-state shift is the depth of r²SCAN's 1s level with no hole, less the mean in the perfect cell. For that, the levels of the half of the atoms that lie furthest from the defect are aligned with the perfect cell's. The O is the hydroxyl's, or at a vacancy the one within 4 Å whose level the vacancy changes most, up or down. It's compared with the O at the same site of the perfect film. A film's spectrum would be the mean over all its O. In, Ga and Zn count as bonded to O within 2.65, 2.35 and 2.5 Å, and to H within 2.45, 2.2 and 2.25, and H to O within 1.3.", "film's_making": "The film is modelled by 7 cubic, periodic and stoichiometric cells of 153 atoms, with no surface and no hydrogen of their own. A learned potential cooled each from a melt, at 30 K/ps from 1,900 to 700 K, at no pressure. Most compositions were cooled more slowly, but those like this one then tend to crystallise. 3 more of this film's cells were dropped for beginning to crystallise. r²SCAN relaxed the cells to zero pressure, though a cube keeps a shear stress of about 1 GPa, and aged them: it put a vacancy (neutral, and +2) or a proton at each O, or a hydride beside each metal atom, relaxed, undid that and relaxed again, and kept any form that was over 0.04 eV lower with no O–O or metal–metal bond. A wider search can still find lower ones. A sputtered or ALD film isn't made so, and its structure may differ.", "known_errors": "At three sites in r²SCAN with a whole hole, a 3×3×3 mesh in place of the four k-points changed the cross-section by 1% on average, and moved the edge and peaks by at most 0.1 eV, though a faint peak can come or go. No larger cell was tried, and no second code has repeated a spectrum.", "lab_check": "Six measured peaks of crystalline β-Ga₂O₃, In₂O₃ and Mg(OH)₂ were compared with our nearest ones. On the scale that we had fixed beforehand, from the highest peaks of ZnO and MgO, r²SCAN's with a whole hole were 1.0 eV off on average, or 30% of the peaks' spacing, which misses our bar of 15%. That matched different peaks of MgO, so after seeing the spectra we set the scale here on ZnO alone. On it the miss is 0.5 eV (15%) with a whole hole in either functional, which is no fresh test. Half a hole does as well on the oxides, but gives no separate first peak in the hydroxide. The heights weren't checked, and we found no measured spectrum of a film like these or of a defect.", "series": "O K edges: oxygen vacancies in amorphous In–Zn oxide (In:Zn = 1:3)", "cell": {"name": "cell 4, site 120", "atoms_with_no_defect": "In18 Zn54 O81", "side_Å": 12.36, "film's_density_g/cm³": 6.03}, "charge": "0", "metals_about_the_vacant_site_in_the_perfect_film": "In2Zn2", "atoms_within_4_Å_of_the_defect_or_described_below,_by_their_numbers_in_this_cell,_xyz_in_Å": "the vacant site: 0.00 0.00 0.00; In 6: -0.57 -0.32 -1.62; Zn 71: -0.75 2.21 -0.25; In 0: 2.41 -0.41 -0.43; Zn 30: 0.52 0.67 2.49; O 76: 1.53 -0.04 -2.30; O 151: 2.30 0.49 1.48; O 75: 0.08 2.36 1.54; O 136: -2.55 -1.34 0.87; O 94: -0.78 -2.52 -1.48; Zn 38: -1.16 -2.04 2.07; Zn 22: 1.20 1.96 -2.26; O 112: -2.77 -0.43 -1.65; Zn 65: -3.23 0.43 0.26; O 74: -0.10 -0.96 3.18; O 118: 2.24 -2.46 -0.04; O 140: -0.83 1.80 -2.71; Zn 56: 2.05 2.50 1.21; O 114: 2.43 2.38 -0.68; Zn 67: 0.52 -3.48 -0.41; O 86: -2.72 2.23 -0.54; In 3: -2.82 -2.44 -0.92; O 142: -0.45 -3.66 1.24; O 85: -0.65 -1.01 -3.77", "about_this_form": ["In r²SCAN this form's highest filled level lies over the conduction edge or within 0.3 eV of it, so in a larger cell the band may take its electrons.", "The film doesn't go back once this defect is undone, so its changes include a lasting rearrangement."], "O": "atom 86", "is": "the most changed O within 4 Å", "neighbours_(and_how_many_O_each_metal_has)": "Zn at 1.99 Å (4 O), Zn at 2.04 Å (5 O), Zn at 2.05 Å (5 O), In at 2.14 Å (5 O)", "from_the_defect_Å": 3.56, "in_the_perfect_film": "Zn at 1.91 Å (3 O), Zn at 2.06 Å (5 O), Zn at 2.13 Å (5 O), In at 2.16 Å (5 O)", "moved_from_there_Å": 0.12, "initial-state_shift_in_r²SCAN_eV": -0.01, "of_which_the_change_from_the_perfect_film_eV": -0.45, "absorption_in_the_perfect_film": {"cross-section_in_Mb_at_every_0.5_eV_from_528_eV": {"r²SCAN, whole hole": "0.00 0.00 0.00 0.00 0.00 0.02 0.06 0.13 0.32 0.70 0.95 0.91 0.77 0.75 0.85 0.92 0.85 0.72 0.72 0.82 0.78 0.67 0.67 0.65 0.60 0.55 0.47 0.39 0.37 0.39 0.40 0.41 0.40 0.35 0.29 0.27 0.27 0.27 0.28 0.30 0.32", "r²SCAN, half a hole": "0.00 0.00 0.00 0.00 0.01 0.04 0.10 0.20 0.40 0.68 0.88 0.95 0.86 0.81 0.88 0.95 0.92 0.88 0.95 1.01 0.93 0.88 0.84 0.80 0.79 0.72 0.58 0.51 0.51 0.52 0.52 0.52 0.46 0.38 0.33 0.32 0.32 0.31 0.33 0.35 0.37", "LAK, whole hole": "0.00 0.00 0.00 0.00 0.00 0.02 0.07 0.15 0.37 0.74 0.91 0.82 0.72 0.75 0.84 0.88 0.80 0.68 0.70 0.79 0.74 0.65 0.65 0.63 0.58 0.53 0.45 0.37 0.36 0.37 0.39 0.40 0.39 0.34 0.29 0.27 0.26 0.27 0.28 0.30 0.32"}, "peaks_in_eV_(and_Mb)": {"r²SCAN, whole hole": "533.1 (0.96), 535.5 (0.92), 537.6 (0.83), 543.6 (0.41)", "r²SCAN, half a hole": "533.4 (0.95), 535.6 (0.96), 537.4 (1.01)", "LAK, whole hole": "533.0 (0.91), 535.4 (0.88), 537.6 (0.79), 543.6 (0.40)"}, "edge_eV": {"r²SCAN, whole hole": 531.86, "r²SCAN, half a hole": 531.66, "LAK, whole hole": 531.78}, "mean_energy_eV": {"r²SCAN, whole hole": 538.26, "r²SCAN, half a hole": 538.43, "LAK, whole hole": 538.23}}, "absorption_with_the_defect": {"cross-section_in_Mb_at_every_0.5_eV_from_528_eV": {"r²SCAN, whole hole": "0.00 0.00 0.00 0.00 0.01 0.03 0.09 0.22 0.41 0.52 0.58 0.61 0.64 0.68 0.77 0.84 0.87 0.98 1.06 0.96 0.82 0.77 0.71 0.67 0.62 0.54 0.49 0.47 0.49 0.50 0.50 0.46 0.38 0.31 0.27 0.24 0.22 0.23 0.24 0.24 0.27", "r²SCAN, half a hole": "0.00 0.00 0.00 0.01 0.04 0.09 0.19 0.35 0.46 0.55 0.61 0.63 0.65 0.70 0.77 0.79 0.89 1.07 1.18 1.13 1.03 0.95 0.91 0.88 0.78 0.72 0.66 0.63 0.64 0.65 0.65 0.55 0.46 0.39 0.32 0.28 0.28 0.27 0.28 0.29 0.31", "LAK, whole hole": "0.00 0.00 0.00 0.00 0.01 0.04 0.11 0.25 0.41 0.50 0.55 0.58 0.62 0.67 0.76 0.80 0.84 0.96 1.02 0.91 0.79 0.75 0.68 0.63 0.59 0.51 0.47 0.45 0.47 0.49 0.49 0.45 0.37 0.31 0.27 0.24 0.22 0.23 0.23 0.24 0.26"}, "peaks_in_eV_(and_Mb)": {"r²SCAN, whole hole": "537.0 (1.06)", "r²SCAN, half a hole": "537.0 (1.18)", "LAK, whole hole": "536.9 (1.02), 542.6 (0.49)"}, "edge_eV": {"r²SCAN, whole hole": 531.58, "r²SCAN, half a hole": 531.2, "LAK, whole hole": 531.51}, "mean_energy_eV": {"r²SCAN, whole hole": 538.39, "r²SCAN, half a hole": 538.57, "LAK, whole hole": 538.38}}, "change_from_the_perfect_film_eV": {"edge": {"r²SCAN, whole hole": -0.28, "r²SCAN, half a hole": -0.46, "LAK, whole hole": -0.27}, "mean energy": {"r²SCAN, whole hole": 0.13, "r²SCAN, half a hole": 0.13, "LAK, whole hole": 0.15}}, "run_times": ["r²SCAN ground state, with core levels and field gradients, in VASP, 2 runs (152 to 153 atoms): 417 to 480 s each on 16 vCPUs (AMD EPYC, Intel Xeon).", "r²SCAN single point with a core hole, and its absorption at that density, in VASP, 2 runs (152 to 153 atoms): 798 to 1,356 s each on 16 vCPUs (AMD EPYC).", "r²SCAN single point with half a core hole, and its absorption at that density, in VASP, 2 runs (152 to 153 atoms): 1,046 to 1,151 s each on 16 vCPUs (AMD EPYC, Intel Xeon).", "LAK single point with a core hole, and its absorption at that density, in VASP, 2 runs (152 to 153 atoms): 1,341 to 1,537 s each on 16 vCPUs (AMD EPYC, Intel Xeon).", "LAK ground state, with core levels and field gradients, in VASP, 2 runs (152 to 153 atoms): 448 to 838 s each on 16 vCPUs (AMD EPYC, Intel Xeon)."]}